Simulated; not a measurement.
{"formula": "Cs2SnGeBr6", "space_group": "Fm-3m", "property": "refractive index and optical absorption", "method": {"name": "r²SCAN+rVV10 by independent particles, moved to HSE06's gap, without excitons, local fields, phonons or spin–orbit coupling", "program": "dft", "known_error": "In our tests on 54 crystals with direct gaps over 1.2 eV, it missed the refractive index measured below the gap by 3% on average, while Abbe numbers were about a quarter too high, and absorption near the edge was often only half the measured."}, "notes": ["The onsets share the error of HSE06's gap. In our tests on 31 oxides and halides of Zn, Cd, Ga, In, Ge, Sn or Sb, HSE06's gap was nearly always narrower than the measured one, by 0.55 eV on average.", "If this is a halide perovskite, its gap with the coupling is far too narrow: in our tests by 0.5 eV with germanium, and in static cubic cells by 1.1 to 2.1 with tin and 1.5 with lead.", "The remaining notes are on the crystal's structure and ground state.", "With spin–orbit coupling a gap in r²SCAN+rVV10 is usually too narrow, so it needn't be nearer the real one than the gap without."], "caution": "Some of these results are doubtful; see the notes after them.", "values": {"refractive_index_at_long_wavelengths": 2.61, "electronic_permittivity": 6.79, "refractive_index_at_589_nm": 2.85, "abbe_number": null, "onset_of_direct_absorption_at_1_per_μm_eV": 0.81, "onset_above_band_gap_eV": 0.04, "onset_of_direct_absorption_at_10_per_μm_eV": 1.88, "direct_absorption_at_589_nm_per_μm": 14, "efficiency_of_an_ideal_solar_cell_0.5_μm_thick_by_direct_absorption_percent": 24.3}, "structure": {"cell": {"a": 11.257}, "sites": [["Cs", "8c", 0.25, 0.25, 0.25], ["Sn", "4a", 0, 0, 0], ["Ge", "4b", 0.5, 0.5, 0.5], ["Br", "24e", 0.256, 0, 0]], "relaxed_in": "r²SCAN+rVV10", "starting_structure": "a calculated one from the Alexandria database"}, "ground_state": {"method": "r²SCAN+rVV10", "program": "dft", "energy_above_hull_meV_per_atom": 20, "magnetic_order": "none"}, "notes_on_the_results": {"notes": ["Every transition is moved up by 0.29 eV, which makes the least direct gap 0.78 eV, as in HSE06. That is also its band gap.", "The transition across r²SCAN+rVV10's least direct gap, at Γ, is allowed: its Kane energy 2|p|²/m is 10.97 eV, as a mean over polarisations. That is summed over the 3 transitions within about 0.03 eV of the lowest.", "Up to 8 eV, the mean ε₂, smoothed by 0.1 eV, has peaks of 6.0 at 2.5 eV, 4.8 at 3.9 eV and 3.7 at 5.0 eV.", "Light of 589 nm lies above the direct gap, so the index there is the real part of a complex one, which we haven't tested and which can change fast with the wavelength. The index doesn't rise from 656 nm to 486, where it is 2.81 and 2.57, so it has no Abbe number.", "Sunlight (AM1.5G) offers 56.0 mA/cm² above the band gap of 0.78 eV, of which a film 500 nm thick on a mirror, with no reflection at its front, absorbs 53.5. With only the radiative loss of a perfect absorber with that gap, a film's efficiency would be 24.3%.", "Where absorption is strong near so narrow a direct gap, a small error in that gap changes the index greatly, even at long wavelengths. So the index, the permittivity and any birefringence may be far off.", "Spin–orbit coupling, which is left out, narrows the least direct gap by 0.28 eV, and may move the onsets by as much. A solar cell's efficiency could be far from this one.", "The remaining notes are on the crystal's structure and ground state.", "In r²SCAN+rVV10, a gap as narrow as this crystal's is often half the real one, or less."]}, "run_times": {"this_property": ["HSE06 single point (10 atoms, 4×4×4 k-mesh): 23 s on 16 vCPUs (Intel Xeon).", "r²SCAN+rVV10 single point with independent-particle optics (10 atoms, 5×5×5 k-mesh, 105 bands, k·p interpolation between the k-points): 16 s on 4 vCPUs (AMD EPYC).", "r²SCAN+rVV10 single point with independent-particle optics (10 atoms, 5×5×5 k-mesh, 1 k-point for the optics, 14 empty bands): 15 s on 4 vCPUs (AMD EPYC).", "Together these used 8.2 vCPU-minutes."]}}